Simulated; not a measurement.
{"material": "amorphous Zn₀.₆Y₀.₄O₁.₂ on monolayer WS₂", "family": "amorphous insulators on monolayer channels", "design": {"channel": "WS2", "host": "Zn", "guest": "Y", "share": 0.4, "nitrogen": 0}, "what": "one periodic stack of amorphous Zn₀.₆Y₀.₄O₁.₂ and monolayer WS₂, with two interfaces", "formula": "W12Y24Zn36H8O76S24", "method": "A stack is periodic, with one perfect trigonal prismatic sheet of 12 formula units between the two faces of a film of the insulator. The film was melted and quenched alone by the learned potential PET-MAD, with every mass set to 25 u, and four hydrogens on each face, which extra anions balance (two H₂O in an oxide). Restraints kept it within 21 Å, the anions apart, and each hydrogen on an anion near its face. That potential, with D3's dispersion, laid the sheet on the film and set the stack's height. Then r²SCAN+rVV10 relaxed its atoms for up to about eight steps at Γ, and r²SCAN at one other k-point lined up the sheet and the film's middle by the potentials at their atoms. The insulator's edges are medians over 6 cells of the glass alone, which PET-MAD quenched and r²SCAN relaxed. They are from PBE0 with 1/ε∞ of exact exchange, in one snapshot of PET-MAD's zero-point and 300 K vibrations. The sheet is cut from the 2H crystal, as r²SCAN+rVV10 relaxes that. Its edges are the free sheet's in HSE06, each moved as spin–orbit coupling moves r²SCAN's. The code is our DFT code, but for the crystal, the spin–orbit shifts and the glass's ε∞, which are VASP's.", "check_against_measurements": {"summary": "This method failed its check, against 20 barriers for holes by photoemission on MoS₂ and WS₂ of one or more layers. A change of insulator was 1.31 eV off (root mean square), where 0.5 was allowed and predicting no change gives 1.28. The values were 1.0 eV off, and the worst, one each of TiO₂ and ZnO, 2.5 eV. Three changes of channel on silica were 0.95 eV off, against 0.57. Six conduction edges by internal photoemission were from 0.4 eV too low to 1.4 eV too high. These figures are from before hydrogen was tethered to the anions in the melt. The channel's gap, which the barrier for electrons subtracts, is unchecked, as are the density, the permittivity and the bonds.", "properties": {}}, "caveats": ["The barriers rest on the dipoles of the film's faces, which the potential and the assumed amount of hydrogen set, and the standard errors leave that out. The potential feels no long-range field, and nothing keeps a film unpolarised. So a stack's barriers are for the film's middle, between faces whose own can differ by 2 eV. An insulator that is grown on a sheet may meet it quite differently, and its screening of the sheet's gap isn't included.", "A stack has a gap if r²SCAN gives it over 0.3 eV at its one k-point. The others are averaged in, and the mean is unsound if they are the majority.", "By our own rule, a cell is partly crystallised if its cations' strongest Bragg peak is over half a perfect crystal's. Glassy ones have 0.15 to 0.4 of it, and some lie between.", "The hybrid's gaps of these glasses can miss those of real films by about 2 eV either way. Silica's is 9.9 eV against a measured 8.9 (Afanas'ev and Stesmans, 2000).", "The quick quench leaves defects in some films, such as molecules of water, or silicon with under four anions."], "this_stack": {"electron_barrier_ev": 1.109, "hole_barrier_ev": 0.996, "r2scan_gap_at_one_k_point_ev": 2.023}, "mean_of_all_stacks": {"electron_barrier_ev": 1.341, "hole_barrier_ev": 0.764, "percent_with_a_gap": 100.0}, "partly_crystallised": false, "strongest_bragg_peak_of_the_cations": 0.228, "closest_pair_across_without_hydrogen": {"atoms": "S–O", "angstrom": 2.73}, "hydrogens_on_no_anion": 0, "oxygens_with_two_or_more_hydrogens": 0, "quench_ps": 15.3, "structure_from_learned_potential": {"lattice_angstrom": [[10.97, 0.0, 0.0], [-5.485, 9.5, 0.0], [0.0, 0.0, 24.711]], "sites_fractional": [["W", 0.1648, 0.6457, 0.0656], ["S", 0.8342, 0.3143, 0.0024], ["S", 0.8297, 0.3135, 0.128], ["W", 0.3313, 0.9794, 0.0651], ["S", 0.9991, 0.646, 0.0017], ["S", 0.9966, 0.6464, 0.1276], ["W", 0.1644, 0.1462, 0.0653], ["S", 0.8319, 0.8128, 0.0016], ["S", 0.83, 0.8121, 0.1262], ["W", 0.3314, 0.4785, 0.0657], ["S", 0.9991, 0.1477, 0.0017], ["S", 0.9974, 0.1447, 0.1285], ["W", 0.4974, 0.8132, 0.0649], ["S", 0.1653, 0.4786, 0.0028], ["S", 0.1656, 0.4796, 0.1296], ["W", 0.498, 0.3132, 0.0651], ["S", 0.1651, 0.9803, 0.0018], ["S", 0.1644, 0.9794, 0.1281], ["W", 0.6641, 0.6446, 0.0646], ["S", 0.3307, 0.3126, 0.0019], ["S", 0.3312, 0.312, 0.1288], ["W", 0.8318, 0.9809, 0.0643], ["S", 0.4978, 0.6471, 0.0029], ["S", 0.4986, 0.6464, 0.1277], ["W", 0.6642, 0.1466, 0.0648], ["S", 0.3301, 0.8117, 0.002], ["S", 0.332, 0.8135, 0.1283], ["W", 0.8304, 0.4802, 0.0648], ["S", 0.4982, 0.1467, 0.0022], ["S", 0.498, 0.1463, 0.1283], ["W", 0.9987, 0.8132, 0.0645], ["S", 0.6638, 0.4784, 0.0011], ["S", 0.6647, 0.4796, 0.1284], ["W", 0.9989, 0.3124, 0.0662], ["S", 0.664, 0.9803, 0.0009], ["S", 0.6641, 0.9798, 0.1273], ["O", 0.1429, 0.6046, 0.8876], ["O", 0.5109, 0.5, 0.6234], ["O", 0.2079, 0.7303, 0.4824], ["O", 0.1461, 0.9017, 0.5755], ["O", 0.7268, 0.3354, 0.3078], ["Zn", 0.5737, 0.0753, 0.6206], ["O", 0.5197, 0.6355, 0.786], ["O", 0.9684, 0.9408, 0.2342], ["Y", 0.5112, 0.8306, 0.7507], ["O", 0.6023, 0.1132, 0.3882], ["Y", 0.6968, 0.0423, 0.8657], ["Zn", 0.3544, 0.8663, 0.4289], ["Zn", 0.1319, 0.438, 0.2503], ["Zn", 0.6389, 0.9622, 0.382], ["O", 0.7123, 0.7808, 0.5574], ["O", 0.4212, 0.5445, 0.8985], ["Zn", 0.1529, 0.5293, 0.3725], ["Zn", 0.2692, 0.8659, 0.7123], ["O", 0.9142, 0.2202, 0.8496], ["Zn", 0.5335, 0.1573, 0.3205], ["Zn", 0.3739, 0.4477, 0.4728], ["O", 0.2039, 0.198, 0.3996], ["Zn", 0.1577, 0.9991, 0.6382], ["O", 0.5626, 0.7474, 0.6795], ["O", 0.4342, 0.3412, 0.7382], ["Y", 0.99, 0.1812, 0.6345], ["Zn", 0.8369, 0.2503, 0.7761], ["Zn", 0.2439, 0.5162, 0.8748], ["Y", 0.8206, 0.1161, 0.5138], ["O", 0.2699, 0.7245, 0.7573], ["O", 0.1589, 0.7857, 0.2375], ["Zn", 0.6273, 0.9896, 0.2382], ["Y", 0.5512, 0.7783, 0.5027], ["O", 0.9487, 0.2544, 0.7121], ["O", 0.3268, 0.0261, 0.785], ["Y", 0.5277, 0.1699, 0.4687], ["O", 0.2449, 0.5678, 0.3058], ["O", 0.1719, 0.8121, 0.3512], ["Zn", 0.3991, 0.4291, 0.8051], ["O", 0.6111, 0.2734, 0.6508], ["O", 0.4403, 0.7988, 0.377], ["Y", 0.949, 0.0957, 0.2871], ["Y", 0.2492, 0.8075, 0.8425], ["O", 0.4487, 0.3292, 0.8567], ["O", 0.9355, 0.2166, 0.3613], ["O", 0.7406, 0.8573, 0.8804], ["Zn", 0.1242, 0.9739, 0.7731], ["Zn", 0.6285, 0.3477, 0.8544], ["O", 0.9206, 0.4393, 0.5746], ["O", 0.8688, 0.6824, 0.6162], ["Zn", 0.4586, 0.6352, 0.3815], ["Y", 0.9897, 0.7892, 0.2893], ["O", 0.5631, 0.619, 0.4454], ["O", 0.8571, 0.6861, 0.373], ["Y", 0.324, 0.8689, 0.5532], ["O", 0.7693, 0.6498, 0.2663], ["O", 0.8107, 0.1395, 0.2363], ["O", 0.4641, 0.9802, 0.6901], ["O", 0.5003, 0.949, 0.4863], ["O", 0.1998, 0.6631, 0.5994], ["Zn", 0.6809, 0.5393, 0.4596], ["O", 0.2929, 0.4769, 0.6958], ["O", 0.9872, 0.4833, 0.2405], ["Zn", 0.2357, 0.0472, 0.3596], ["O", 0.6903, 0.3067, 0.7737], ["Y", 0.3612, 0.5936, 0.6171], ["O", 0.0329, 0.9759, 0.3373], ["Zn", 0.1996, 0.0908, 0.4639], ["O", 0.4836, 0.0049, 0.272], ["Zn", 0.0164, 0.6303, 0.6187], ["O", 0.0072, 0.5069, 0.416], ["Y", 0.1249, 0.4917, 0.7371], ["O", 0.0567, 0.8265, 0.8255], ["O", 0.7377, 0.9042, 0.3294], ["Zn", 0.8845, 0.0464, 0.7374], ["O", 0.463, 0.1053, 0.5625], ["O", 0.1405, 0.1101, 0.8738], ["O", 0.1462, 0.3758, 0.5909], ["O", 0.2102, 0.4063, 0.8097], ["O", 0.6883, 0.2276, 0.8873], ["O", 0.0327, 0.2881, 0.4863], ["O", 0.957, 0.5109, 0.6851], ["Y", 0.0398, 0.7212, 0.4289], ["O", 0.3189, 0.0255, 0.4305], ["Zn", 0.8398, 0.4964, 0.747], ["Zn", 0.6544, 0.7308, 0.2824], ["O", 0.6476, 0.3848, 0.4131], ["O", 0.0224, 0.9149, 0.4598], ["Y", 0.8104, 0.3104, 0.3915], ["O", 0.7608, 0.1001, 0.6038], ["Y", 0.4444, 0.2856, 0.5913], ["Y", 0.3052, 0.3468, 0.3304], ["Zn", 0.6837, 0.8795, 0.6229], ["Y", 0.9155, 0.4255, 0.8798], ["O", 0.3534, 0.5724, 0.5242], ["Zn", 0.325, 0.1318, 0.8572], ["Zn", 0.7988, 0.4359, 0.52], ["O", 0.5269, 0.7805, 0.2439], ["O", 0.965, 0.4672, 0.7958], ["O", 0.877, 0.9495, 0.6694], ["Zn", 0.8091, 0.3635, 0.6405], ["Zn", 0.0759, 0.2095, 0.8283], ["Zn", 0.552, 0.7141, 0.8588], ["Y", 0.676, 0.4971, 0.3332], ["O", 0.7589, 0.2622, 0.4814], ["Zn", 0.0767, 0.2627, 0.4147], ["O", 0.333, 0.9879, 0.8993], ["O", 0.1491, 0.2828, 0.2659], ["Zn", 0.244, 0.2823, 0.7114], ["O", 0.6148, 0.4217, 0.5322], ["O", 0.3208, 0.262, 0.5091], ["O", 0.7927, 0.531, 0.868], ["O", 0.9798, 0.068, 0.5561], ["O", 0.4829, 0.8504, 0.8434], ["O", 0.5095, 0.5496, 0.3245], ["Y", 0.5009, 0.1841, 0.7322], ["Y", 0.8621, 0.8822, 0.3977], ["Zn", 0.8977, 0.7827, 0.6855], ["Y", 0.3245, 0.7973, 0.2966], ["Y", 0.5692, 0.5638, 0.7103], ["Zn", 0.8699, 0.6855, 0.8221], ["Y", 0.9402, 0.8459, 0.5433], ["O", 0.0883, 0.1244, 0.7565], ["Zn", 0.1501, 0.2471, 0.538], ["O", 0.1054, 0.8777, 0.6997], ["Zn", 0.6812, 0.5928, 0.5808], ["O", 0.7439, 0.9489, 0.4515], ["O", 0.2749, 0.4651, 0.4065], ["O", 0.7189, 0.0219, 0.775], ["Y", 0.1194, 0.5079, 0.5235], ["Zn", 0.8128, 0.3083, 0.2472], ["O", 0.2315, 0.1921, 0.6406], ["O", 0.3963, 0.2144, 0.3228], ["O", 0.4924, 0.8277, 0.5852], ["O", 0.7922, 0.6464, 0.744], ["O", 0.8707, 0.6356, 0.494], ["H", 0.192, 0.8544, 0.2089], ["H", 0.9167, 0.8998, 0.2015], ["H", 0.5015, 0.7307, 0.2097], ["H", 0.0075, 0.5564, 0.2142], ["H", 0.416, 0.0294, 0.9215], ["H", 0.7764, 0.8327, 0.9117], ["H", 0.436, 0.463, 0.8961], ["H", 0.0734, 0.011, 0.8777]]}, "structure_after_r2scan": {"lattice_angstrom": [[10.97, 0.0, 0.0], [-5.485, 9.5, 0.0], [0.0, 0.0, 24.711]], "sites_fractional": [["W", 0.1625, 0.6414, 0.0637], ["S", 0.8313, 0.3093, 0.0004], ["S", 0.8274, 0.3086, 0.1266], ["W", 0.3293, 0.9756, 0.0637], ["S", 0.9969, 0.642, 0.9995], ["S", 0.9947, 0.6421, 0.1262], ["W", 0.1624, 0.1415, 0.0639], ["S", 0.8299, 0.8086, 0.0001], ["S", 0.8285, 0.8078, 0.1254], ["W", 0.3302, 0.4749, 0.0639], ["S", 0.9969, 0.1429, 1.0], ["S", 0.9958, 0.1409, 0.1277], ["W", 0.4961, 0.8092, 0.0638], ["S", 0.1633, 0.4741, 0.0007], ["S", 0.1648, 0.4755, 0.1275], ["W", 0.496, 0.3087, 0.0638], ["S", 0.1638, 0.9763, 0.9998], ["S", 0.1628, 0.9749, 0.1273], ["W", 0.6624, 0.6408, 0.0634], ["S", 0.329, 0.3083, 0.0001], ["S", 0.3294, 0.3079, 0.1276], ["W", 0.8296, 0.9766, 0.0632], ["S", 0.497, 0.6435, 0.0013], ["S", 0.4968, 0.6419, 0.1272], ["W", 0.662, 0.1425, 0.0634], ["S", 0.3288, 0.8082, 0.0002], ["S", 0.3294, 0.8085, 0.1273], ["W", 0.8287, 0.4758, 0.0632], ["S", 0.4958, 0.1427, 0.0006], ["S", 0.4961, 0.1422, 0.1275], ["W", 0.9973, 0.8093, 0.063], ["S", 0.6614, 0.4745, 0.9994], ["S", 0.6628, 0.475, 0.1274], ["W", 0.9966, 0.3081, 0.0646], ["S", 0.662, 0.9764, 0.9996], ["S", 0.6626, 0.9761, 0.1268], ["O", 0.1382, 0.6016, 0.8855], ["O", 0.5059, 0.4946, 0.6246], ["O", 0.1991, 0.7377, 0.484], ["O", 0.1433, 0.8902, 0.5748], ["O", 0.743, 0.346, 0.3119], ["Zn", 0.5866, 0.0804, 0.6224], ["O", 0.5151, 0.6315, 0.7844], ["O", 0.9639, 0.9294, 0.2352], ["Y", 0.5052, 0.8294, 0.7498], ["O", 0.6077, 0.1189, 0.3888], ["Y", 0.6936, 0.0378, 0.8646], ["Zn", 0.3403, 0.8633, 0.4259], ["Zn", 0.135, 0.4345, 0.2468], ["Zn", 0.6361, 0.9623, 0.3857], ["O", 0.7077, 0.7702, 0.5601], ["O", 0.4172, 0.5437, 0.8988], ["Zn", 0.1533, 0.5651, 0.3734], ["Zn", 0.2617, 0.8189, 0.6901], ["O", 0.91, 0.2183, 0.8491], ["Zn", 0.5385, 0.168, 0.3231], ["Zn", 0.3696, 0.4576, 0.4799], ["O", 0.2226, 0.2282, 0.3981], ["Zn", 0.1643, 0.9949, 0.6368], ["O", 0.5323, 0.7269, 0.6772], ["O", 0.4354, 0.3448, 0.7379], ["Y", 0.014, 0.2089, 0.6397], ["Zn", 0.8238, 0.2432, 0.7755], ["Zn", 0.2414, 0.515, 0.8729], ["Y", 0.8106, 0.1152, 0.5237], ["O", 0.2671, 0.7206, 0.7566], ["O", 0.1465, 0.7623, 0.2419], ["Zn", 0.6417, 0.9935, 0.2579], ["Y", 0.5614, 0.7892, 0.5047], ["O", 0.9478, 0.2483, 0.7187], ["O", 0.3315, 0.0361, 0.79], ["Y", 0.5271, 0.1678, 0.4684], ["O", 0.2416, 0.5547, 0.306], ["O", 0.1556, 0.7519, 0.3544], ["Zn", 0.399, 0.4253, 0.8056], ["O", 0.6094, 0.2706, 0.648], ["O", 0.4405, 0.8036, 0.3747], ["Y", 0.964, 0.1023, 0.2832], ["Y", 0.2498, 0.8107, 0.8406], ["O", 0.4447, 0.3299, 0.8604], ["O", 0.9427, 0.216, 0.3579], ["O", 0.7321, 0.8555, 0.8822], ["Zn", 0.1323, 0.9634, 0.7692], ["Zn", 0.6216, 0.3404, 0.8524], ["O", 0.9532, 0.4824, 0.5658], ["O", 0.8701, 0.6849, 0.6175], ["Zn", 0.4573, 0.6436, 0.3902], ["Y", 0.9863, 0.7846, 0.2944], ["O", 0.5503, 0.6133, 0.4518], ["O", 0.856, 0.7077, 0.3748], ["Y", 0.3305, 0.872, 0.5538], ["O", 0.7692, 0.6475, 0.2695], ["O", 0.816, 0.1426, 0.2364], ["O", 0.4627, 0.976, 0.6896], ["O", 0.4866, 0.9406, 0.4818], ["O", 0.2364, 0.7062, 0.6232], ["Zn", 0.6735, 0.5394, 0.4622], ["O", 0.2393, 0.429, 0.6889], ["O", 0.9928, 0.4708, 0.2237], ["Zn", 0.2599, 0.0958, 0.3552], ["O", 0.6788, 0.3002, 0.7728], ["Y", 0.3401, 0.5652, 0.6202], ["O", 0.0576, 0.9892, 0.3359], ["Zn", 0.2085, 0.1025, 0.4598], ["O", 0.4831, 0.0071, 0.2785], ["Zn", 0.0259, 0.6394, 0.6189], ["O", 0.0017, 0.5035, 0.425], ["Y", 0.1175, 0.4869, 0.7413], ["O", 0.055, 0.8241, 0.8259], ["O", 0.7442, 0.9205, 0.3269], ["Zn", 0.8807, 0.0433, 0.7386], ["O", 0.4517, 0.1028, 0.5562], ["O", 0.1298, 0.1012, 0.8763], ["O", 0.1463, 0.3799, 0.5822], ["O", 0.208, 0.4003, 0.8093], ["O", 0.6789, 0.2194, 0.8885], ["O", 0.0171, 0.2717, 0.4834], ["O", 0.9551, 0.5008, 0.6811], ["Y", 0.0256, 0.7208, 0.4328], ["O", 0.3212, 0.0355, 0.4203], ["Zn", 0.8293, 0.4831, 0.7401], ["Zn", 0.6597, 0.7353, 0.2872], ["O", 0.6594, 0.3923, 0.4152], ["O", 0.0294, 0.9291, 0.4612], ["Y", 0.8166, 0.3082, 0.3955], ["O", 0.8071, 0.1821, 0.6086], ["Y", 0.4451, 0.2816, 0.5916], ["Y", 0.3095, 0.3798, 0.3293], ["Zn", 0.6831, 0.8605, 0.6282], ["Y", 0.9105, 0.4208, 0.8789], ["O", 0.3547, 0.6031, 0.5287], ["Zn", 0.318, 0.1308, 0.8591], ["Zn", 0.8013, 0.4411, 0.5195], ["O", 0.5291, 0.7833, 0.2468], ["O", 0.9513, 0.4655, 0.795], ["O", 0.8606, 0.9404, 0.6716], ["Zn", 0.8208, 0.3572, 0.6326], ["Zn", 0.0703, 0.2019, 0.828], ["Zn", 0.5477, 0.7112, 0.8576], ["Y", 0.6657, 0.4901, 0.336], ["O", 0.7541, 0.2582, 0.4852], ["Zn", 0.0845, 0.2815, 0.4123], ["O", 0.3383, 0.9899, 0.9015], ["O", 0.1636, 0.2852, 0.2614], ["Zn", 0.2395, 0.2633, 0.7168], ["O", 0.6154, 0.4198, 0.5329], ["O", 0.3166, 0.2696, 0.5092], ["O", 0.7857, 0.5241, 0.8691], ["O", 0.9721, 0.0666, 0.5635], ["O", 0.4784, 0.8475, 0.8427], ["O", 0.5166, 0.5704, 0.3313], ["Y", 0.4905, 0.1745, 0.7298], ["Y", 0.8815, 0.9136, 0.3977], ["Zn", 0.9048, 0.786, 0.6863], ["Y", 0.3294, 0.7891, 0.2951], ["Y", 0.5758, 0.5642, 0.7105], ["Zn", 0.8746, 0.6719, 0.8203], ["Y", 0.9373, 0.8474, 0.5455], ["O", 0.0826, 0.1085, 0.7579], ["Zn", 0.1345, 0.2316, 0.5347], ["O", 0.1121, 0.8699, 0.6974], ["Zn", 0.6821, 0.5859, 0.5832], ["O", 0.7443, 0.951, 0.4526], ["O", 0.2622, 0.4876, 0.4152], ["O", 0.7118, 0.0169, 0.775], ["Y", 0.118, 0.5038, 0.509], ["Zn", 0.8242, 0.3131, 0.2523], ["O", 0.2375, 0.1864, 0.6422], ["O", 0.4314, 0.2654, 0.3224], ["O", 0.5742, 0.9186, 0.5803], ["O", 0.7943, 0.6421, 0.7427], ["O", 0.861, 0.6455, 0.4948], ["H", 0.1641, 0.8087, 0.2073], ["H", 0.8994, 0.8738, 0.207], ["H", 0.5145, 0.7477, 0.2102], ["H", 0.0268, 0.5708, 0.2297], ["H", 0.4389, 0.0376, 0.9074], ["H", 0.7809, 0.8273, 0.907], ["H", 0.4325, 0.462, 0.8951], ["H", 0.068, 0.0004, 0.8719]]}, "definitions": "The barrier for holes is the channel's valence edge less the insulator's, and that for electrons is the insulator's conduction edge less the channel's. By our own rule, the glass's valence edge passes over one filled level for every 20 anions, which in oxides usually puts it 0.2 to 0.7 eV under the highest, and with nitrogen can put it further. Its conduction edge passes over up to as many empty levels that are spread over fewer than ten atoms.", "run_times": ["r²SCAN and HSE06 on the channel in our DFT code, 2 runs (3 to 12 atoms): 22 to 28 s each on 16 vCPUs (AMD EPYC, Intel Xeon).", "melt, quench and vibrations of the glass with PET-MAD, 6 runs (121 atoms): 2,053 to 3,051 s each on 4 vCPUs (AMD EPYC).", "r²SCAN relaxation of the glass in our DFT code, 6 runs (121 atoms): 161 to 612 s each on 16 vCPUs (AMD EPYC).", "levels of the glass in our DFT code, once with HSE06 and twice with dielectric-dependent PBE0, 6 runs (121 atoms): 383 to 697 s each on 16 vCPUs (AMD EPYC, Intel Xeon).", "melt and quench of the film with PET-MAD, 16 runs (144 atoms): 1,755 to 3,097 s each on 4 vCPUs (AMD EPYC, Intel Xeon).", "relaxation of the sheet on the film with PET-MAD and D3, 16 runs (180 atoms): 437 to 647 s each on 4 vCPUs (AMD EPYC, Intel Xeon).", "r²SCAN+rVV10 relaxation of the stack in our DFT code, 16 runs (180 atoms): 72 to 144 s each on 16 vCPUs (AMD EPYC, Intel Xeon)."]}